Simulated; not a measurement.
{"formula": "HfTa5Nb6", "space_group": "Immm", "property": "Bader charges", "method": {"name": "r²SCAN, with Bader's analysis of the density", "program": "our DFT code", "known_error": "In our tests on over 100 crystals, our DFT code's and VASP's mean charges of an element differed by 0.01 e in the median, and by about 0.3 e at most, in perchlorates, where our DFT code's match a calculation with all the electrons."}, "notes": ["Sites are numbered by element in the order of the structure's list, and are given only where an element's atoms differ by 0.05 e or more.", "A Bader charge is not an oxidation state: in a salt it's usually smaller, and in an alloy it also counts how the atoms share the space.", "Our own script averages the atoms' charges, and gives any maximum of the density on a bond between two like atoms of a non-metal or metalloid to those atoms.", "Electrons between the atoms, as in an electride, count as an atom's unless the density has a maximum there.", "The values leave out spin–orbit coupling."], "structure": {"cell": {"a": 4.7, "b": 6.668, "c": 14.047}, "sites": [["Hf", "2a", 0, 0, 0], ["Ta", "2d", 0.5, 0, 0.5], ["Ta", "4i", 0, 0, 0.3328], ["Ta", "4j", 0.5, 0, 0.1647], ["Nb", "4h", 0, 0.2386, 0.5], ["Nb", "8l", 0, 0.2545, 0.1708]], "relaxed_in": "r²SCAN", "starting_structure": "a calculated one from the Alexandria database"}, "values": {"mean_charges_e": {"Hf": 0.83, "Ta": -0.18, "Nb": 0.01}, "charges_of_unlike_sites_e": {"Ta1": -0.2, "Ta2": -0.1, "Ta3": -0.24, "Nb1": -0.06, "Nb2": 0.05}, "mean_basin_volumes_Å3": {"Hf": 16.1, "Ta": 19.3, "Nb": 17.9}}, "ground_state": {"method": "r²SCAN", "program": "our DFT code", "energy_above_hull_meV_per_atom": 35, "magnetic_order": "none"}, "run_times": {"this_property": ["Our DFT code, r²SCAN single point with Bader charges (12 atoms, 432 k-points): 21 s on 16 vCPUs (AMD EPYC)."]}}